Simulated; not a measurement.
{"formula": "Sr8RhAg2", "space_group": "C2/m", "property": "plasma frequency and Fermi velocity", "method": {"name": "r²SCAN+rVV10", "program": "The DFT code and BoltzTraP2 26.3.1", "known_error": "In our tests on 28 metals, its plasma frequencies missed the measured ones by 13% in the median and were mostly too high, most of all in the magnets Fe and FeSn, at 1.7 and 2.6 times the measured."}, "notes": ["BoltzTraP2 interpolated the bands from 922 irreducible k-points. The sums over the Fermi surface are at 300 K, without spin–orbit coupling. The plasma frequency is Drude's, unscreened. All electrons are taken to have one mean free path λ, which isn't calculated. Correlations that make electrons heavier are left out.", "These are the figures of the magnetic order that is given, and can change much with that order.", "The remaining notes are on the crystal's structure and ground state.", "r²SCAN+rVV10 can give a metal moments that are too large, or that the real one lacks, and can choose the wrong order."], "caution": "The crystal's structure or ground state is in some doubt; see the notes after the results.", "values": {"plasma_frequency_eV": 1.72, "rms_fermi_velocity_1e5_m_per_s": 3.19, "resistivity_times_mean_free_path_1e-16_ohm_m2": 58.1, "lowest_plasma_frequency_eV": 1.65, "highest_plasma_frequency_eV": 1.8, "resistivity_times_mean_free_path_along_best_axis_1e-16_ohm_m2": 54.3, "resistivity_times_mean_free_path_along_worst_axis_1e-16_ohm_m2": 61.1, "spin_polarisation_of_current_percent": -31}, "structure": {"cell": {"a": 14.619, "b": 7.992, "c": 8.134, "beta": 89.21}, "sites": [["Sr", "4i", 0.1961, 0, 0.8919], ["Sr", "4i", 0.2956, 0, 0.3947], ["Sr", "8j", 0.042, 0.2473, 0.2434], ["Rh", "2a", 0, 0, 0], ["Ag", "4i", 0.0935, 0, 0.5488]], "relaxed_in": "r²SCAN+rVV10", "starting_structure": "a calculated one from the Alexandria database"}, "ground_state": {"method": "r²SCAN+rVV10", "program": "dft", "energy_above_hull_meV_per_atom": 68, "magnetic_order": "ferromagnetic", "kind_of_order_is_decided_in_this_method": false}, "notes_on_the_results": {"notes": ["The plasma frequency is 1.80 eV at 14° from a, 1.70 along b and 1.65 at 14° from the normal to the ab plane, with a root mean square of 1.72.", "The resistivity times λ is 54.3 × 10⁻¹⁶ Ω m² at 12° from a, 59.4 at 12° from the normal to the ab plane and 61.1 along b, with a harmonic mean of 58.1.", "The mean plasma frequency is 1.01 eV for the majority spin and 1.39 eV for the minority spin, which add in squares. In these sums the two spins have 0.22 and 0.26 states per eV and atom, with root-mean-square velocities of 2.79 and 3.48 × 10⁵ m/s. With one relaxation time, the current's spin polarisation is 31%, in favour of the minority spin.", "The remaining notes are on the crystal's structure and ground state.", "The magnetic order is undecided, since no order with opposed spins was tried."]}, "run_times": {"this_property": ["r²SCAN+rVV10 single point with band energies, 8 runs (11 atoms, 200 k-points, spin-polarised): from 70 s (bands at 140 k-points) to 2.8 min (bands at 371 k-points) on 16 vCPUs (AMD EPYC), summing to 13 min.", "BoltzTraP2, band interpolation and Boltzmann transport, 4 runs (11 atoms, 14 bands): from 3 s (53 irreducible k-points) to 7 s (922 irreducible k-points) on 4 vCPUs (AMD EPYC), summing to 17 s.", "Together these used 3.5 vCPU-hours."]}}